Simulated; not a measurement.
{"formula": "LaAl2B28", "space_group": "P1", "property": "refractive index and optical absorption", "method": {"name": "r²SCAN by independent particles, moved to HSE06's gap, without excitons, local fields, phonons or spin–orbit coupling", "program": "dft", "known_error": "In our tests on 54 crystals with direct gaps over 1.2 eV, it missed the refractive index measured below the gap by 3% on average, while Abbe numbers were about a quarter too high, and absorption near the edge was often only half the measured."}, "notes": ["r²SCAN misplaces the f levels of La, so the transitions from or to them are unreliable.", "Coordinates of k are in the reciprocal axes of the conventional cell."], "caution": "Some of these results are doubtful; see the notes after them.", "structure": {"cell": {"a": 7.291, "b": 7.322, "c": 10.969, "alpha": 103.92, "beta": 100.26, "gamma": 111.17}, "sites": [["La", "1a", -0.0025, -0.0004, 0.0008], ["La", "1a", 0.2043, 0.4865, 0.2861], ["Al", "1a", 0.5685, 0.1927, 0.6247], ["Al", "1a", 0.5971, 0.4845, 0.8839], ["Al", "1a", 0.6184, 0.7698, 0.1554], ["Al", "1a", 0.9511, 0.463, 0.5143], ["B", "1a", 0.2031, 0.6028, 0.7785], ["B", "1a", 0.204, 0.2565, 0.4447], ["B", "1a", 0.2017, 0.0981, 0.2818], ["B", "1a", 0.2059, 0.7592, 0.9397], ["B", "1a", 0.2205, 0.1165, 0.5551], ["B", "1a", 0.2212, 0.3683, 0.8017], ["B", "1a", 0.2252, 0.6197, 0.0566], ["B", "1a", 0.2269, 0.8727, 0.3055], ["B", "1a", 0.2315, 0.3752, 0.9713], ["B", "1a", 0.2362, 0.8744, 0.4721], ["B", "1a", 0.351, 0.6105, 0.9334], ["B", "1a", 0.3566, 0.1131, 0.4313], ["B", "1a", 0.3704, 0.2845, 0.7143], ["B", "1a", 0.3772, 0.6862, 0.6901], ["B", "1a", 0.3856, 0.526, 0.5354], ["B", "1a", 0.3817, 0.0257, 0.0301], ["B", "1a", 0.3808, 0.1873, 0.1919], ["B", "1a", 0.3803, 0.799, 0.2184], ["B", "1a", 0.4017, 0.2889, 0.0564], ["B", "1a", 0.4059, 0.7898, 0.5568], ["B", "1a", 0.5214, 0.5278, 0.6842], ["B", "1a", 0.517, 0.0285, 0.1866], ["B", "1a", 0.5608, 0.1953, 0.9718], ["B", "1a", 0.5629, 0.9462, 0.725], ["B", "1a", 0.5646, 0.4494, 0.227], ["B", "1a", 0.5743, 0.7014, 0.4787], ["B", "1a", 0.5708, 0.1852, 0.814], ["B", "1a", 0.5826, 0.6985, 0.3202], ["B", "1a", 0.6108, 0.7837, 0.9632], ["B", "1a", 0.6294, 0.7778, 0.8023], ["B", "1a", 0.625, 0.286, 0.4648], ["B", "1a", 0.6292, 0.0297, 0.0546], ["B", "1a", 0.6433, 0.5326, 0.5578], ["B", "1a", 0.6305, 0.2779, 0.3068], ["B", "1a", 0.6741, 0.4461, 0.0949], ["B", "1a", 0.6865, 0.9506, 0.5956], ["B", "1a", 0.7911, 0.1854, 0.224], ["B", "1a", 0.8026, 0.6939, 0.7257], ["B", "1a", 0.821, 0.6779, 0.0676], ["B", "1a", 0.8133, 0.452, 0.2508], ["B", "1a", 0.8149, 0.2903, 0.0888], ["B", "1a", 0.8216, 0.9531, 0.7468], ["B", "1a", 0.8221, 0.1867, 0.5631], ["B", "1a", 0.8287, 0.7932, 0.5913], ["B", "1a", 0.8429, 0.3659, 0.8445], ["B", "1a", 0.8444, 0.8651, 0.3507], ["B", "1a", 0.9625, 0.1003, 0.3093], ["B", "1a", 0.9687, 0.6086, 0.8088], ["B", "1a", 0.9731, 0.106, 0.4777], ["B", "1a", 0.9757, 0.6048, 0.9753], ["B", "1a", 0.9748, 0.3633, 0.7234], ["B", "1a", 0.9765, 0.8585, 0.2279], ["B", "1a", 0.9944, 0.2211, 0.8357], ["B", "1a", 0.9948, 0.3805, 0.9985], ["B", "1a", 0.9934, 0.7207, 0.3408], ["B", "1a", 0.9985, 0.8759, 0.5016]], "relaxed_in": "r²SCAN", "starting_structure": "a guess, made by putting other elements into another crystal's structure, and relaxing or resizing it with learned potentials"}, "values": {"refractive_index_at_long_wavelengths": 3.75, "electronic_permittivity": 14.1, "refractive_index_at_589_nm": 3.18, "refractive_index_at_589_nm_by_polarisation": {"at 50° from a": 2.99, "at 40° from a": 3.11, "at 25° from b": 3.43}, "birefringence_at_long_wavelengths": 0.703, "birefringence_at_589_nm": 0.437, "abbe_number": null, "onset_of_direct_absorption_at_1_per_μm_eV": 0.48, "onset_above_band_gap_eV": 0.21, "onset_of_direct_absorption_at_10_per_μm_eV": 0.98, "direct_absorption_at_589_nm_per_μm": 9.4, "efficiency_of_an_ideal_solar_cell_0.5_μm_thick_by_direct_absorption_percent": 3.8}, "ground_state": {"method": "r²SCAN", "program": "dft", "energy_above_hull_meV_per_atom": 15, "magnetic_order": "none"}, "notes_on_the_results": {"notes": ["Every transition is moved up by 0.19 eV, which makes the least direct gap 0.48 eV, as in HSE06. The band gap in HSE06 is 0.27 eV, and without phonons nothing is absorbed between the two. The calculated cell is nearly 2 copies of a smaller one, whose bands it folds together, so the least direct gap here may be an indirect gap of that smaller cell.", "The transition across r²SCAN's least direct gap, at a point near k = (0.06, 0.39, −0.24) in this cell's folded zone, is weak: its Kane energy 2|p|²/m is 0.25 eV, as a mean over polarisations. No transition at that point up to 3.0 eV higher has a mean Kane energy of 1 eV.", "Some polarisation reaches 1 per μm at 0.48 eV, and at 0.66 eV all of them do, a spread of 0.18 eV. The first polarisation lies at 42° from c and the last at 40° from b, 85° apart.", "Up to 7 eV, the mean ε₂, smoothed by 0.1 eV, has peaks of 6.4 at 0.9 eV and 4.0 at 1.7 eV.", "Light of 589 nm lies above the direct gap, so the index there is the real part of a complex one, which we haven't tested and which can change fast with the wavelength. The mean index rises by 0.3007 from 656 to 486 nm, for an Abbe number of 7.2, which doesn't count, since the crystal absorbs at or near those wavelengths.", "Sunlight (AM1.5G) offers 69.0 mA/cm² above the band gap of 0.27 eV, of which a film 500 nm thick on a mirror, with no reflection at its front, absorbs 66.5 by direct transitions. With only the radiative loss of a perfect absorber with that gap, a film's efficiency would be 3.8%.", "The onsets share the error of HSE06's gap. In our tests on 27 semiconductors to which it gave under 1 eV, HSE06 missed the measured gap by 0.2 eV on average.", "The remaining notes are on the crystal's structure and ground state.", "The crystal's relaxation moved far from the starting structure.", "In r²SCAN, a gap as narrow as this crystal's is often half the real one, or less."]}, "run_times": {"this_property": ["HSE06 single point with band energies, 3 runs (62 atoms, 24 k-points): from 67 s (bands at 8 k-points) to 79 s (bands at 14 k-points) on 32 vCPUs (AMD EPYC), summing to 3.6 min.", "r²SCAN single point with independent-particle optics (62 atoms, 75 k-points, 259 bands, k·p interpolation between the k-points): 2.1 min on 16 vCPUs (AMD EPYC).", "r²SCAN single point with independent-particle optics (62 atoms, 75 k-points, 1 k-point for the optics, 92 empty bands): 71 s on 16 vCPUs (AMD EPYC).", "Together these used 2.8 vCPU-hours."]}}